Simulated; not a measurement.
{"formula": "CuGa2S4", "space_group": "P-42m", "property": "magnetic ground state among collinear orders", "method": {"name": "r²SCAN", "program": "dft", "known_error": "On metals with no moment on V to Ni or in an f shell in our tests, it told rightly whether a magnet has a net moment or is an antiferromagnet in 4 of 7, gave moments to 7 of 18 that have no magnetic order, and made weak magnets' moments several times too large. Its competing phases and elements may have used one too. Put on one zero, their energies agreed within 0.13 meV per atom in nine of ten, but about one magnetic run in fifty ended in another state."}, "notes": ["The moments are spins alone, and a site's is that within a sphere whose radius is about 0.4 of its atom's shortest bond."], "caution": "Some of these results are doubtful; see the notes after them.", "structure": {"cell": {"a": 5.086, "c": 5.487}, "sites": [["Cu", "1a", 0, 0, 0], ["Ga", "2f", 0.5, 0, 0.5], ["S", "4n", 0.2578, 0.2578, 0.2439]], "relaxed_in": "r²SCAN", "starting_structure": "a calculated one from the Alexandria database"}, "values": {"magnetic_order": "antiferromagnetic", "kind_of_order_is_decided_in_this_method": true, "net_moment_μB_per_formula_unit": 0.0, "site_moments_μB": {"Cu": [0.23, -0.23], "S": [0.07, -0.07]}, "list_of_orders": [{"order": "the ground state's order (spins opposed in none of the Cu–Cu pairs at 5.09 Å and all at 5.49 Å)", "energy_meV_per_magnetic_atom": -1.4}, {"order": "parallel spins", "energy_meV_per_magnetic_atom": 0}, {"order": "spins opposed in all of the Cu–Cu pairs at 5.09 Å and all at 5.49 Å", "energy_meV_per_magnetic_atom": 3.1}, {"order": "spins opposed in all of the Cu–Cu pairs at 5.09 Å and none at 5.49 Å", "energy_meV_per_magnetic_atom": 4.4}]}, "ground_state": {"method": "r²SCAN", "program": "dft", "energy_above_hull_meV_per_atom": 65}, "notes_on_the_results": {"notes": ["By their coarse meshes of k-points, the list's energies can be several meV off.", "Spins are parallel out to 5.09 Å, and opposed in all of the Cu–Cu pairs at 5.49 Å and in none at 7.19 Å. The spins form alternating (001) layers, 5.5 Å apart. DFT often gives a metal weak moments that the real one lacks, so this one's may not be real.", "This is the lowest state found from nine collinear starts. The list's distances and energies, per Cu, are from rougher runs with fewer k-points, on the structure relaxed from parallel spins. With the full k-points, and relaxed only where that promised a gain, this state lies 4.1 meV per Cu below parallel spins. Relaxing this order promised next to no gain, so its structure is the one to which the parallel start relaxed. The list leaves out the state without moments, which lies at +17.1."]}}